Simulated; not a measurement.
{"formula": "MgHg3S4", "space_group": "P-43m", "property": "large polarons", "method": {"name": "r²SCAN+rVV10, by Fröhlich's model and Feynman's solution of it, from the band masses, the Born charges and the vibrations at Γ, with the response to a field in r²SCAN", "program": "dft", "known_error": "In our tests on six simple semiconductors and halides, the electrons' coupling lay within 20% of the value that follows from measurements in five (listed by Devreese, arXiv:cond-mat/0004497) and was half of it in CuCl (whose measured phonon we took from memory), and holes, edges of d or f bands and compounds of Pb, Bi or Po weren't tested."}, "notes": ["Spin–orbit coupling is left out. Where the edge is made of the p, d or f levels of Hg, it can change a mass severalfold, and the other values change with the mass.", "Masses are in electron masses, at the polar phonons' energy from each band edge, and α is the Fröhlich coupling. The model leaves out short-range forces, which can trap a carrier whatever its α.", "The remaining notes are on the crystal's structure and ground state.", "Without spin–orbit coupling, a narrow gap in r²SCAN+rVV10 of a compound of Sb, Te, Hg or Tl can be too wide as well as too narrow."], "caution": "Some of these results are doubtful; see the notes after them.", "structure": {"cell": {"a": 5.83}, "sites": [["Mg", "1a", 0, 0, 0], ["Hg", "3c", 0, 0.5, 0.5], ["S", "4e", 0.2422, 0.2422, 0.2422]], "relaxed_in": "r²SCAN+rVV10", "starting_structure": "a calculated one from the Alexandria database"}, "values": {"electron_frohlich_coupling": 0.655, "electron_polaron_binding_meV": 15, "electron_polaron_mass_m_e": 0.11, "hole_frohlich_coupling": 1.92, "hole_polaron_binding_meV": 45, "hole_polaron_mass_m_e": 1.5, "mean_longitudinal_polar_phonon_meV": 23}, "ground_state": {"method": "r²SCAN+rVV10", "program": "dft", "energy_above_hull_meV_per_atom": 54, "magnetic_order": "none"}, "notes_on_the_results": {"notes": ["ε∞ is 7.18 and ε₀ is 16.7, and 1/ε∞ − 1/ε₀, as a mean over directions, is 0.0794. The longitudinal polar modes that screen most lie between 6 and 44 meV. One mean stands for them only roughly.", "Electrons, at Γ: the conductivity mass is 0.10, and α uses ⟨√m⟩² = 0.10. Summed over the polar modes, α is 0.65, and with a mean phonon of 23 meV the length √(ħ/2mω) is 40.3 Å. The polaron is bound by 15.2 meV, and its mass is 0.11.", "Holes, at Γ: the conductivity mass is 1.0, and α uses ⟨√m⟩² = 0.87, over 3 bands. Summed over the polar modes, α is 1.92, and with a mean phonon of 23 meV the length √(ħ/2mω) is 13.8 Å. The polaron is bound by 45.4 meV, and its mass is 1.5. The bands' mixing, which is left out, would make the polaron heavier. By direction and band, the masses run from about 0.097 to 3.9 or more, so one mass stands for them only roughly.", "The lowest vibration at Γ, at 15 cm⁻¹, is too near zero to tell whether the crystal would distort.", "With so narrow a calculated gap, ε∞ and a light band's mass can be far off, and the polarons' values with them."]}, "run_times": {"this_property": ["r²SCAN+rVV10 finite-difference Γ-point phonons with their ground state (8 atoms, 256 k-points): 28 s on 16 vCPUs (AMD EPYC).", "r²SCAN DFPT permittivity and Born charges with their ground state (8 atoms, 256 k-points, 9×9×9 k-mesh for the density and further k-points of its own for the field's response): 37 s on 16 vCPUs (AMD EPYC).", "r²SCAN+rVV10 single point with band energies (8 atoms, 108 k-points, bands at 49 k-points): 40 s on 4 vCPUs (Intel Xeon).", "Together these used 20 vCPU-minutes."]}}